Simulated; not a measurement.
{"formula": "Cs3Rh2H9", "space_group": "P6_3/mmc", "property": "band gap", "method": {"name": "HSE06, without phonons or spin–orbit coupling, but for the values that name the coupling", "program": "dft", "known_error": "In our tests on 13 compounds of Ru, Rh or Os without moments, to which it gave under 2.3 eV, HSE06's gap was always wider than the measured one, by 0.35 eV on average."}, "notes": ["If this gap lies between the filled and the empty d levels of Rh, excitations within that shell can absorb light far below it."], "structure": {"cell": {"a": 6.286, "c": 15.351}, "sites": [["Cs", "2b", 0, 0, 0.25], ["Cs", "4f", "1/3", "2/3", 0.0896], ["Rh", "4f", "1/3", "2/3", 0.6678], ["H", "6h", 0.5429, 0.0858, 0.25], ["H", "12k", 0.2226, 0.4452, 0.6003]], "relaxed_in": "r²SCAN", "starting_structure": "a calculated one from the Alexandria database"}, "values": {"band_gap_eV": 3.61, "gap_type": "indirect", "valence_top_at": "Γ", "conduction_bottom_at": "M", "least_direct_gap_eV": 3.67, "least_direct_gap_at": "M", "band_gap_with_spin_orbit_eV": 3.61}, "ground_state": {"method": "r²SCAN", "program": "dft", "energy_above_hull_meV_per_atom": 0, "band_gap_eV": 2.46, "magnetic_order": "none"}, "notes_on_the_results": {"notes": ["Spin–orbit coupling doesn't change the gap in r²SCAN on this structure, and so is taken not to change HSE06's."]}, "run_times": {"this_property": ["HSE06 single point with band energies (28 atoms, 32 k-points, bands at 2 k-points): 37 s on 16 vCPUs (Intel Xeon).", "r²SCAN+SOC single point with band energies (28 atoms, 32 k-points, with a search for the band edges over many further k-points): 12 s on 16 vCPUs (AMD EPYC).", "Together these used 13 vCPU-minutes.", "Of these, the runs added for a study of the band edges with spin–orbit coupling (methods run: r²SCAN+SOC) used 3.2 vCPU-minutes.", "A calculation may also rest on runs that weren't added for it."]}}